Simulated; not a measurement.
{"formula": "RbCdFe2Cl8", "space_group": "C2/m", "property": "band gap", "method": {"name": "HSE06, without phonons or spin–orbit coupling", "program": "The DFT code, with its own PAW data", "known_error": "In our tests on 44 magnetic insulators of 3d metals, HSE06 missed the measured gap, mostly an edge of absorption, by 0.7 eV on average, and was usually too wide."}, "notes": ["HSE06 can hold up moments and open a false gap in a compound that is really a metal, as many with one d electron or a mixed valence are.", "The remaining notes are on the crystal's structure and ground state.", "r²SCAN+U+rVV10 can choose the wrong magnetic order, or give one to a crystal that really has none."], "caution": "The crystal's structure or ground state is in some doubt; see the notes after the results.", "values": {"band_gap_eV": 0.34, "gap_type": null, "least_direct_gap_eV": null, "sizes_of_the_largest_moments_within_atomic_spheres_μB": {"Fe": 4.06, "Cl": 0.19}}, "structure": {"cell": {"a": 10.063, "b": 7.207, "c": 9.322, "beta": 99.38}, "sites": [["Rb", "2a", 0, 0, 0], ["Cd", "2c", 0, 0, 0.5], ["Fe", "4i", 0.394, 0, 0.7153], ["Cl", "4i", 0.2565, 0, 0.4974], ["Cl", "4i", 0.3197, 0, 0.9263], ["Cl", "8j", 0.0328, 0.2488, 0.7114]], "relaxed_in": "r²SCAN+U+rVV10 (U = 2.5 eV on Fe)", "starting_structure": "a calculated one from the Alexandria database"}, "ground_state": {"method": "r²SCAN+U+rVV10", "program": "dft", "energy_above_hull_meV_per_atom": 83, "band_gap_eV": 0.0, "magnetic_order": "ferromagnetic", "kind_of_order_is_decided_in_this_method": false}, "notes_on_the_results": {"notes": ["By itself the majority spin has a gap of 4.45 eV, and the minority spin one of 0.34.", "The band edges were sought over the whole zone, but the least direct gap wasn't.", "HSE06's state is the lowest that the DFT code found in a search among other orbitals, spin states and valences, in the ground state's cell and magnetic order.", "It lies 3.6 meV per atom below the state that HSE06 reaches without a search, which has no gap.", "Atoms of Fe whose moments are alike in size in r²SCAN+U+rVV10, at about 3.71 μB, have from 3.54 to 4.06 μB in it.", "Its electrons have less symmetry than the structure, which wasn't relaxed in that state.", "A distortion would probably widen the gap.", "The search can miss a lower state, and doesn't try orders of the charges or orbitals that need a larger cell.", "The gap is from a k-mesh of 48 points, and changes by under 1% on one of 144.", "The remaining notes are on the crystal's structure and ground state.", "The magnetic order is undecided, since the lowest states are too close to rank with confidence.", "The ground state's Fermi level lies about 0.1 eV above a gap of about 1.3 eV, with 1 electron between them for every 12 atoms, and about 0.1 eV below a gap of about 1.5 eV, with 1 hole between them for every 12 atoms.", "The crystal comes out as a metal with its U, which suits insulators: a U favours moments, and an order of charges or orbitals that would open a gap can be missed."]}, "run_times": {"this_property": ["HSE06 single point (12 atoms, 48 k-points, spin-polarised): 79 s on 16 vCPUs (Intel Xeon).", "HSE06 search for a lower state of the electrons (12 atoms, 48 k-points, spin-polarised): 33 min on 16 vCPUs (Intel Xeon).", "HSE06 single point with a search for the band edges (12 atoms, 48 k-points, spin-polarised): 2.6 min on 16 vCPUs (Intel Xeon).", "HSE06 single point with a search for the band edges, on a denser k-mesh (12 atoms, 144 k-points, spin-polarised): 5.7 min on 16 vCPUs (Intel Xeon).", "Together these used 11 vCPU-hours."]}}